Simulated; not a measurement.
{"formula": "Ti5RuPd4", "space_group": "P4/mmm", "property": "Bader charges", "method": {"name": "r²SCAN, with Bader's analysis of the density", "program": "our DFT code", "known_error": "In our tests on over 100 crystals, our DFT code's and VASP's mean charges of an element differed by 0.01 e in the median, and by about 0.3 e at most, in perchlorates, where our DFT code's match a calculation with all the electrons."}, "notes": ["Sites are numbered by element in the order of the structure's list, and are given only where an element's atoms differ by 0.05 e or more.", "A Bader charge is not an oxidation state: in a salt it's usually smaller, and in an alloy it also counts how the atoms share the space.", "Our own script averages the atoms' charges, and gives any maximum of the density on a bond between two like atoms of a non-metal or metalloid to those atoms.", "Electrons between the atoms, as in an electride, count as an atom's unless the density has a maximum there.", "The remaining notes are on the crystal's structure and ground state.", "r²SCAN can give a metal moments that are too large, or that the real one lacks, and can choose the wrong order."], "caution": "The crystal's structure or ground state is in some doubt; see the notes after the results.", "structure": {"cell": {"a": 2.968, "c": 17.553}, "sites": [["Ti", "1a", 0, 0, 0], ["Ti", "2g", 0, 0, 0.2061], ["Ti", "2g", 0, 0, 0.4113], ["Ru", "1d", 0.5, 0.5, 0.5], ["Pd", "2h", 0.5, 0.5, 0.1009], ["Pd", "2h", 0.5, 0.5, 0.3131]], "relaxed_in": "r²SCAN", "starting_structure": "a calculated one from the Alexandria database"}, "values": {"mean_charges_e": {"Ti": 1.35, "Ru": -1.54, "Pd": -1.3}, "charges_of_unlike_sites_e": {"Ti1": 1.33, "Ti2": 1.3, "Ti3": 1.4, "Pd1": -1.32, "Pd2": -1.28}, "mean_basin_volumes_Å3": {"Ti": 10.4, "Ru": 19.4, "Pd": 20.8}}, "ground_state": {"method": "r²SCAN", "program": "our DFT code", "energy_above_hull_meV_per_atom": 45, "magnetic_order": "ferrimagnetic", "kind_of_order_is_decided_in_this_method": false}, "notes_on_the_results": {"notes": ["The remaining notes are on the crystal's structure and ground state.", "The magnetic order is undecided, since the lowest states are too close to rank with confidence."]}, "run_times": {"this_property": ["Our DFT code, r²SCAN single point with Bader charges (10 atoms, 576 k-points, spin-polarised): 2.8 min on 4 vCPUs (AMD EPYC)."]}}